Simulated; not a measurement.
{"formula": "Nb4Rh5Bi5", "space_group": "I-4", "property": "effective masses", "method": {"name": "r²SCAN without spin–orbit coupling or phonons, as the bare bands' conductivity masses, averaged over each edge's carriers at 300 K", "program": "The DFT code and BoltzTraP2 26.3.1", "known_error": "We have no test on the edges of a gap that may lie between d levels, whose masses depend strongly on the functional."}, "notes": ["A carrier's mass is the harmonic mean over directions.", "The distance to the next band is the least at one k-point, among the states within 0.1 eV of the edge.", "Spin–orbit coupling on its heavy atoms can change the masses markedly.", "Coordinates of k are in the reciprocal axes of the conventional cell."], "caution": "The crystal's structure or ground state is in some doubt; see the notes after the results.", "structure": {"cell": {"a": 9.862, "c": 6.3}, "sites": [["Nb", "8g", 0.0968, 0.1988, 0.2568], ["Rh", "2a", 0, 0, 0], ["Rh", "8g", 0.1084, 0.7168, 0.4708], ["Bi", "2c", 0, 0.5, 0.25], ["Bi", "8g", 0.0861, 0.2207, 0.762]], "relaxed_in": "r²SCAN", "starting_structure": "a calculated one from the Open Quantum Materials Database"}, "values": {"electron_mass_mₑ": 0.67, "electron_masses_by_direction_mₑ": {"in the ab plane": 1.4, "along c": 0.33}, "electron_density_of_states_mass_mₑ": 1.6, "effective_density_of_conduction_states_at_300_K_per_cm3": 5.2e+19, "conduction_bottom_at": "zone-boundary point k = (0.5, 0.5, 0)", "distance_to_the_next_conduction_band_eV": 0.16, "hole_mass_mₑ": 1.4, "hole_masses_by_direction_mₑ": {"in the ab plane": 2.8, "along c": 0.72}, "hole_density_of_states_mass_mₑ": 3.9, "effective_density_of_valence_states_at_300_K_per_cm3": 1.9e+20, "valence_top_at": "zone-boundary point k = (0.5, 0, 0.5)", "distance_to_the_next_valence_band_eV": 0.08}, "ground_state": {"method": "r²SCAN", "program": "dft", "energy_above_hull_meV_per_atom": 0, "magnetic_order": "none"}, "notes_on_the_results": {"notes": ["The remaining notes are on the crystal's structure and ground state.", "Spin–orbit coupling narrows the gap in r²SCAN little, if at all. In our tests on such compounds of Pb, Bi or Po, that gap was typically 20 to 30% narrower than HSE06's, which may itself be too wide."]}, "run_times": {"this_property": ["r²SCAN single point with band energies (14 atoms, 96 k-points, bands at 31 k-points): 40 s on 4 vCPUs (Intel Xeon).", "r²SCAN single point with band energies, 5 runs (14 atoms, 96 k-points): from 30 s (bands at 254 k-points) to 1.8 min (bands at 320 k-points) on 16 vCPUs, summing to 5.2 min.", "BoltzTraP2, band interpolation and Boltzmann transport (14 atoms, 7 bands, 718 irreducible k-points): 21 s on 4 vCPUs (AMD EPYC).", "Together these used 88 vCPU-minutes."]}}